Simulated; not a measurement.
{"formula": "ScMg2TiCu4", "space_group": "P4/mmm", "property": "Bader charges", "method": {"name": "r²SCAN, with Bader's analysis of the density", "program": "our DFT code", "known_error": "In our tests on over 100 crystals, our DFT code's and VASP's mean charges of an element differed by 0.01 e in the median, and by about 0.3 e at most, in perchlorates, where our DFT code's match a calculation with all the electrons."}, "notes": ["A Bader charge is not an oxidation state: in a salt it's usually smaller, and in an alloy it also counts how the atoms share the space.", "Our own script averages the atoms' charges, and gives any maximum of the density on a bond between two like atoms of a non-metal or metalloid to those atoms.", "Electrons between the atoms, as in an electride, count as an atom's unless the density has a maximum there."], "values": {"mean_charges_e": {"Sc": 1.49, "Mg": 1.55, "Ti": 1.27, "Cu": -1.47}, "mean_basin_volumes_Å3": {"Sc": 11.6, "Mg": 5.7, "Ti": 11.3, "Cu": 21.8}}, "structure": {"cell": {"a": 4.42, "c": 6.215}, "sites": [["Sc", "1a", 0, 0, 0], ["Mg", "1b", 0, 0, 0.5], ["Mg", "1c", 0.5, 0.5, 0], ["Ti", "1d", 0.5, 0.5, 0.5], ["Cu", "4i", 0, 0.5, 0.2705]], "relaxed_in": "r²SCAN", "starting_structure": "a calculated one from the Open Quantum Materials Database"}, "ground_state": {"method": "r²SCAN", "program": "our DFT code", "energy_above_hull_meV_per_atom": 32, "magnetic_order": "none"}, "run_times": {"this_property": ["Our DFT code, r²SCAN single point with Bader charges (8 atoms, 720 k-points): 17 s on 4 vCPUs (AMD EPYC)."]}}